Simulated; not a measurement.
{"formula": "C11H14OS", "space_group": "P-1", "property": "spin–orbit splittings at the band edges", "method": {"name": "r²SCAN with spin–orbit coupling", "program": "dft", "known_error": "In our tests on 11 semiconductors with no atom heavier than tellurium, r²SCAN's split-off energies were typically 5% under the measured ones (in Carrier and Wei, arXiv:cond-mat/0403409), while its gaps are usually too narrow, and its spin splittings have had only one test against measurement (Sakano et al., arXiv:1205.3005)."}, "notes": ["The bands, and so the gap, were made self-consistent with spin–orbit coupling, with no atom moved.", "The crystal has an inversion, which with time reversal keeps every level twofold, so no band's spins are split.", "Coordinates of k are in the reciprocal axes of the conventional cell.", "The remaining notes are on the crystal's structure and ground state.", "In a crystal of molecules, the gap in r²SCAN+rVV10 was typically 35 to 45% narrower than by G₀W₀ in our tests."], "structure": {"cell": {"a": 6.934, "b": 7.101, "c": 11.488, "alpha": 87.89, "beta": 80.37, "gamma": 61.31}, "sites": [["C", "2i", -0.0033, 0.271, 0.4235], ["C", "2i", 0.0932, 0.2055, 0.1997], ["C", "2i", 0.1087, 0.1116, 0.3198], ["C", "2i", 0.2079, 0.0331, 0.1006], ["C", "2i", 0.2254, 0.2147, 0.701], ["C", "2i", 0.3177, 0.9394, 0.8572], ["C", "2i", 0.3245, 0.987, 0.7367], ["C", "2i", 0.4155, 0.7253, 0.8887], ["C", "2i", 0.4255, 0.8174, 0.6517], ["C", "2i", 0.4777, 0.3958, 0.317], ["C", "2i", 0.4822, 0.4408, 0.1981], ["H", "2i", 0.0183, 0.8078, 0.495], ["H", "2i", 0.0838, 0.6919, 0.8053], ["H", "2i", 0.044, 0.3007, 0.7299], ["H", "2i", 0.0971, 0.35, 0.4295], ["H", "2i", 0.1674, 0.6039, 0.5906], ["H", "2i", 0.1299, 0.9305, 0.1059], ["H", "2i", 0.1659, 0.3136, 0.1948], ["H", "2i", 0.2594, 0.2207, 0.6053], ["H", "2i", 0.2948, 0.3017, 0.7405], ["H", "2i", 0.3845, 0.9346, 0.1056], ["H", "2i", 0.4125, 0.6869, 0.9807], ["H", "2i", 0.3995, 0.527, 0.3836], ["H", "2i", 0.4061, 0.6069, 0.174], ["H", "2i", 0.4257, 0.8551, 0.5591], ["O", "2i", 0.2094, 0.9186, 0.3315], ["S", "2i", 0.1815, 0.1606, 0.9606]], "relaxed_in": "r²SCAN+rVV10", "starting_structure": "a measured one from the Crystallography Open Database"}, "values": {"r²SCAN_gap_without_the_coupling_eV": 3.34, "r²SCAN_gap_with_the_coupling_eV": 3.34, "valence_top_at": "zone-boundary point k = (0, 0, 0.5)", "conduction_bottom_at": "zone-boundary point k = (0.5, 0, 0.5)", "valence_spin_splitting_meV": 0, "valence_spin_splitting_coefficient_α_eV_Å": 0, "conduction_spin_splitting_meV": 0, "conduction_spin_splitting_coefficient_α_eV_Å": 0}, "ground_state": {"method": "r²SCAN+rVV10", "program": "dft", "energy_above_hull_meV_per_atom": 120, "magnetic_order": "none"}, "notes_on_the_results": {"notes": ["Without the coupling, neither edge is a threefold level that lies clear of the other bands, so no split-off energy is given.", "The remaining notes are on the crystal's structure and ground state.", "Its volume ends 9% smaller than in the measured structure from which it began. The calculation leaves out thermal and zero-point expansion."]}, "run_times": {"this_property": ["r²SCAN single point, 2 runs (54 atoms): 7 s (24 k-points) and 18 s (108 k-points) on 16 vCPUs (AMD EPYC).", "r²SCAN single point with band energies, 2 runs (54 atoms, 24 k-points): 10 s (bands at 45 k-points) and 20 s (bands at 88 k-points) on 16 vCPUs (AMD EPYC).", "r²SCAN+SOC single point with band energies (54 atoms, 24 k-points, with a search for the band edges over many further k-points): 20 s on 16 vCPUs (AMD EPYC).", "Together these used 20 vCPU-minutes."]}}